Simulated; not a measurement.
{"material": "amorphous Ag₁₈Te₈₂", "nominal_atomic_percent": {"Ag": 18.0, "Te": 82.0}, "how_its_cells_were_made": "The learned potential PET-MAD-S 1.6 cooled 6 melts of about 100 atoms (starting temperature 800 to 900 K) at 6.6 to 7.4 K/ps, under 1 GPa and with its pressure corrected to DFT's, to 45% of their starting temperature, and then to 300 K in a few ps. VASP, in r²SCAN+rVV10 without spin, then relaxed each glass's atoms and volume at 0 K. The melts were cooled under a load, which was chosen to bring six trial glasses near their measured densities. So fast a quench leaves more disorder than a real glass has, and the composition may really crystallise or unmix.", "cell": "Number 5 of 6. One cell's values scatter about the glass's.", "atoms_in_the_cell": {"Ag": 18, "Te": 82}, "structure": {"method": "A learned potential's quench, last relaxed in r²SCAN+rVV10 by our DFT code.", "cubic_cell_side_angstrom": 14.661, "positions_angstrom": {"Ag": [[10.48, 8.86, 5.26], [8.45, 6.8, 0.64], [2.17, 13.17, 8.57], [4.05, 2.66, 9.43], [12.68, 9.72, 11.64], [0.52, 8.91, 13.04], [5.3, 14.47, 4.54], [10.25, 4.17, 9.31], [10.68, 5.8, 5.46], [1.58, 14.43, 4.33], [6.52, 6.3, 2.72], [13.45, 11.72, 6.43], [7.62, 0.96, 7.39], [10.83, 8.81, 1.64], [4.49, 4.54, 6.98], [3.89, 14.08, 12.74], [10.38, 1.51, 12.56], [6.69, 8.48, 6.87]], "Te": [[6.79, 1.74, 10.08], [0.45, 2.0, 1.81], [7.34, 12.65, 8.05], [13.21, 5.62, 4.13], [3.04, 10.27, 13.86], [7.28, 3.39, 4.2], [10.72, 2.9, 5.26], [1.72, 11.75, 3.33], [7.78, 9.83, 4.38], [9.45, 0.07, 10.43], [5.96, 8.32, 9.82], [5.02, 13.8, 9.23], [14.31, 7.03, 9.23], [0.37, 7.21, 5.65], [5.63, 12.25, 1.3], [4.26, 4.74, 11.18], [1.76, 10.67, 9.78], [13.17, 9.4, 4.82], [2.74, 6.17, 0.04], [5.36, 11.71, 4.37], [12.59, 3.21, 11.25], [10.76, 12.19, 7.36], [1.72, 4.83, 2.61], [2.57, 9.11, 7.02], [6.94, 6.14, 11.59], [2.28, 0.82, 10.72], [10.21, 12.54, 14.24], [2.28, 1.86, 13.34], [3.19, 7.87, 12.36], [13.84, 14.2, 1.27], [1.02, 11.73, 12.35], [12.44, 6.99, 0.3], [7.27, 12.34, 12.35], [11.85, 14.47, 3.19], [8.89, 10.85, 1.45], [9.79, 11.9, 4.24], [1.64, 11.63, 6.06], [6.32, 0.97, 13.37], [5.14, 10.73, 7.19], [3.54, 0.94, 2.7], [4.79, 8.14, 1.37], [7.94, 0.7, 4.6], [7.35, 9.0, 14.2], [3.91, 6.54, 9.03], [10.41, 1.58, 7.97], [8.51, 10.79, 10.38], [13.58, 10.03, 8.96], [9.75, 6.88, 11.23], [8.59, 6.51, 7.32], [13.27, 2.67, 8.64], [13.49, 2.98, 5.21], [10.7, 3.79, 1.74], [0.98, 4.39, 13.01], [1.74, 4.66, 6.54], [4.49, 1.5, 6.9], [4.96, 3.29, 14.31], [13.43, 3.6, 0.25], [13.92, 13.97, 10.34], [1.03, 4.35, 9.23], [3.84, 3.55, 3.77], [12.76, 11.5, 13.72], [9.29, 7.18, 3.39], [10.28, 5.29, 13.92], [11.76, 6.28, 8.17], [10.11, 1.31, 0.64], [8.51, 3.54, 11.39], [7.24, 4.06, 1.21], [3.1, 13.14, 0.64], [3.44, 8.42, 3.81], [11.38, 12.59, 10.24], [13.37, 7.04, 12.12], [13.55, 14.36, 5.39], [10.74, 9.32, 8.02], [13.2, 0.66, 12.64], [7.38, 0.05, 1.13], [4.78, 11.83, 11.29], [5.21, 6.76, 5.13], [0.36, 8.36, 1.22], [9.81, 9.3, 12.62], [13.27, 10.34, 2.14], [1.8, 0.79, 7.0], [7.2, 4.14, 7.25]]}}, "density": {"method": "The volume that VASP's r²SCAN+rVV10 gave after the learned potential's quench.", "known_error": "It was about 4% under the measured density in 32 chalcogenide glasses and films.", "g_per_cm3": 6.54}, "thermal_conductivity": {"method": "Calculated by the harmonic theory of Allen and Feldman, in r²SCAN+rVV10 without spin, by our plane-wave PAW DFT code. That relaxed the cell's atoms again at its volume, to 0.003 eV/Å, and found its force constants by perturbation theory, at 420 eV and Γ. They were interpolated to 4×4×4 wavevectors. The long-ranged forces of the Born charges are left out in this cell, where the filled and empty levels at that k-point, which may be a defect's, lie within 0.5 eV, and the levels there are smeared by 0.05 eV. A mode's diffusivity sums its couplings to the others by the heat flux, and we gave that sum's delta function a Gaussian's standard deviation of 0.26 meV, which is four spacings of the lower half of the modes. The modes have Bose–Einstein statistics, and the structure is frozen at every temperature. Anharmonicity, the long free paths of sound waves, any electrons' heat and a film's interfaces are left out.", "known_error": "It usually reads low, and it failed its check on changes. For about 35 chalcogenide glasses and films at room temperature, it gave a median of about 0.75 of the measured value, and 0.6 to 1.15 for eight in ten. Most bulk selenides read about 0.7, as did Ge₂Sb₂Te₅, the best-measured film, while one laboratory's films and two Te-rich glasses mostly read high. It followed the changes among bulk Ge–Ga–Se glasses, but among like tellurides it did worse than assuming none. Other temperatures are unchecked, and many such glasses soften or crystallise below 600 K.", "at_300_k_w_per_m_k": 0.179, "along_x_y_and_z_at_300_k_w_per_m_k": [0.182, 0.179, 0.176], "by_temperature_w_per_m_k": {"100 K": 0.168, "150 K": 0.174, "200 K": 0.177, "250 K": 0.178, "300 K": 0.179, "400 K": 0.179, "500 K": 0.18, "600 K": 0.18}}, "run_times": ["r²SCAN+rVV10 relaxation, perturbation theory and Allen–Feldman sums in our DFT code (100 atoms): 5,162 s on 16 vCPUs (AMD EPYC)."]}